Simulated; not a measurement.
{"formula": "Ca2TiGeO6", "space_group": "P4/mmm", "property": "band gap", "method": {"name": "HSE06, without phonons or spin–orbit coupling, but for the values that name the coupling", "program": "dft"}, "structure": {"cell": {"a": 5.345, "c": 3.818}, "sites": [["Ca", "2e", 0, 0.5, 0.5], ["Ti", "1a", 0, 0, 0], ["Ge", "1c", 0.5, 0.5, 0], ["O", "1b", 0, 0, 0.5], ["O", "1d", 0.5, 0.5, 0.5], ["O", "4j", 0.2547, 0.2547, 0]], "relaxed_in": "r²SCAN", "starting_structure": "a calculated one from the Alexandria database"}, "values": {"band_gap_eV": 4.23, "gap_type": "indirect", "valence_top_at": "Z", "conduction_bottom_at": "Γ", "least_direct_gap_eV": 4.35, "least_direct_gap_at": "Γ", "band_gap_with_spin_orbit_eV": 4.22}, "ground_state": {"method": "r²SCAN", "program": "dft", "energy_above_hull_meV_per_atom": 67, "band_gap_eV": 3.03, "magnetic_order": "none"}, "notes_on_the_results": {"notes": ["The gap with spin–orbit coupling is HSE06's, less the 0.01 eV that the coupling takes from the gap in r²SCAN on this structure."], "on_the_method": {"known_error": "In our tests on 35 oxides of early transition metals to which it gave over 4 eV, HSE06's gap was always wider than the measured one, mostly an edge of absorption, by 1.0 eV on average."}}, "run_times": {"this_property": ["HSE06 single point with band energies (10 atoms, 54 k-points, bands at 4 k-points): 9 s on 16 vCPUs (Intel Xeon).", "r²SCAN+SOC single point with band energies (10 atoms, 72 k-points, with a search for the band edges over many further k-points): 9 s on 16 vCPUs (Intel Xeon).", "Together these used 4.8 vCPU-minutes.", "Of these, the runs added for a study of the band edges with spin–orbit coupling (methods run: r²SCAN+SOC) used 2.4 vCPU-minutes.", "A calculation may also rest on runs that weren't added for it."]}}